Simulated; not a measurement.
{"series": "Responses to fields and strains: Hf0.5Zr0.5O2 with n Al on cation sites and n H on anion sites, in a cell of 32 formula units, stress-free", "what_changes": "the number n", "about": "These values are gathered from the members' own records, and the series may have further members that aren't given here. A pair of members is compared in the methods that have both. The methods disagree on it if two put it in opposite orders, each by more than any stated margin, and it's otherwise too close to tell if one is within that margin. Signs are counted likewise. A percentage is null where the mean size is within the margin. Agreement between methods doesn't show that they're right.", "quantities": [{"quantity": "the polar phase's mean static permittivity", "methods_and_checks": ["DFT, for one domain at 0 K, from structures that the learned potential PET-MAD proposed. Each functional has its own relaxations. Against measurements, the static permittivity of stress-free cells in r²SCAN+rVV10 had errors of −31 to +145% (8 values) in HfO2 and its alloys and −11 to +27% (6 values) in ZrO2 and its alloys."], "members": [{"member": "n = 0 (Hf16Zr16O64)", "r²SCAN+rVV10": 22.9, "r²SCAN": 23.6, "PBEsol": 24.2, "LDA": 22.7, "HSE06": 22.7}, {"member": "n = 1 (Zr16Hf15AlO63H)", "r²SCAN+rVV10": 22.8, "r²SCAN": 23.6, "PBEsol": 24.1, "LDA": 22.6, "HSE06": 22.7}, {"member": "n = 2 (Hf15Zr15Al2O62H2)", "r²SCAN+rVV10": 23.2, "r²SCAN": 24.0, "PBEsol": 24.5, "LDA": 23.3, "HSE06": 23.1}], "agreement": {"margin": 0.2, "all methods": {"on_each_member's_sign": {"agree": 3, "disagree": 0}, "on_each_pair's_order": {"agree": 2, "disagree": 0, "too_close_to_tell": 1}}, "r²SCAN against r²SCAN+rVV10": {"on_each_member's_sign": {"agree": 3, "disagree": 0}, "on_each_pair's_order": {"agree": 2, "disagree": 0, "too_close_to_tell": 1}, "mean_difference": 0.767, "mean_absolute_difference_as_percent_of_the_mean_size": 3.3, "mean_absolute_difference_in_changes_between_members_as_percent_of_their_mean_size": 25.0}, "PBEsol against r²SCAN+rVV10": {"on_each_member's_sign": {"agree": 3, "disagree": 0}, "on_each_pair's_order": {"agree": 2, "disagree": 0, "too_close_to_tell": 1}, "mean_difference": 1.3, "mean_absolute_difference_as_percent_of_the_mean_size": 5.7, "mean_absolute_difference_in_changes_between_members_as_percent_of_their_mean_size": 0.0}, "LDA against r²SCAN+rVV10": {"on_each_member's_sign": {"agree": 3, "disagree": 0}, "on_each_pair's_order": {"agree": 2, "disagree": 0, "too_close_to_tell": 1}, "mean_difference": -0.1, "mean_absolute_difference_as_percent_of_the_mean_size": 0.7, "mean_absolute_difference_in_changes_between_members_as_percent_of_their_mean_size": 75.0}, "HSE06 against r²SCAN+rVV10": {"on_each_member's_sign": {"agree": 3, "disagree": 0}, "on_each_pair's_order": {"agree": 2, "disagree": 0, "too_close_to_tell": 1}, "mean_difference": -0.133, "mean_absolute_difference_as_percent_of_the_mean_size": 0.6, "mean_absolute_difference_in_changes_between_members_as_percent_of_their_mean_size": 25.0}}}, {"quantity": "the polar phase's e33, in C/m²", "methods_and_checks": ["DFT, for one domain at 0 K, from structures that the learned potential PET-MAD proposed. Each functional has its own relaxations. Signs are for an axis along the polarisation, as counted from the fluorite structure. This quantity wasn't checked against measurements in HfO2 or ZrO2."], "members": [{"member": "n = 0 (Hf16Zr16O64)", "r²SCAN+rVV10": -1.52, "r²SCAN": -1.37, "PBEsol": -1.44, "LDA": -1.61, "HSE06": -1.35}, {"member": "n = 1 (Zr16Hf15AlO63H)", "r²SCAN+rVV10": -1.65, "r²SCAN": -1.51, "PBEsol": -1.58, "LDA": -1.75, "HSE06": -1.49}, {"member": "n = 2 (Hf15Zr15Al2O62H2)", "r²SCAN+rVV10": -1.54, "r²SCAN": -1.42, "PBEsol": -1.48, "LDA": -1.66, "HSE06": -1.4}], "agreement": {"margin": 0.015, "all methods": {"on_each_member's_sign": {"agree": 3, "disagree": 0}, "on_each_pair's_order": {"agree": 3, "disagree": 0}}, "r²SCAN against r²SCAN+rVV10": {"on_each_member's_sign": {"agree": 3, "disagree": 0}, "on_each_pair's_order": {"agree": 3, "disagree": 0}, "mean_difference": 0.137, "mean_absolute_difference_as_percent_of_the_mean_size": 8.7, "mean_absolute_difference_in_changes_between_members_as_percent_of_their_mean_size": 23.1}, "PBEsol against r²SCAN+rVV10": {"on_each_member's_sign": {"agree": 3, "disagree": 0}, "on_each_pair's_order": {"agree": 3, "disagree": 0}, "mean_difference": 0.07, "mean_absolute_difference_as_percent_of_the_mean_size": 4.5, "mean_absolute_difference_in_changes_between_members_as_percent_of_their_mean_size": 15.4}, "LDA against r²SCAN+rVV10": {"on_each_member's_sign": {"agree": 3, "disagree": 0}, "on_each_pair's_order": {"agree": 3, "disagree": 0}, "mean_difference": -0.103, "mean_absolute_difference_as_percent_of_the_mean_size": 6.6, "mean_absolute_difference_in_changes_between_members_as_percent_of_their_mean_size": 23.1}, "HSE06 against r²SCAN+rVV10": {"on_each_member's_sign": {"agree": 3, "disagree": 0}, "on_each_pair's_order": {"agree": 3, "disagree": 0}, "mean_difference": 0.157, "mean_absolute_difference_as_percent_of_the_mean_size": 10.0, "mean_absolute_difference_in_changes_between_members_as_percent_of_their_mean_size": 23.1}}}, {"quantity": "the polar phase's d33 with its plane clamped, in pm/V", "methods_and_checks": ["DFT, for one domain at 0 K, from structures that the learned potential PET-MAD proposed. Each functional has its own relaxations. Signs are for an axis along the polarisation, as counted from the fluorite structure. This quantity wasn't checked against measurements in HfO2 or ZrO2."], "members": [{"member": "n = 0 (Hf16Zr16O64)", "r²SCAN+rVV10": -3.88, "r²SCAN": -3.48, "PBEsol": -3.82, "LDA": -4.16, "HSE06": -3.32}, {"member": "n = 1 (Zr16Hf15AlO63H)", "r²SCAN+rVV10": -4.34, "r²SCAN": -3.93, "PBEsol": -4.32, "LDA": -4.65, "HSE06": -3.79}, {"member": "n = 2 (Hf15Zr15Al2O62H2)", "r²SCAN+rVV10": -3.96, "r²SCAN": -3.64, "PBEsol": -3.99, "LDA": -4.32, "HSE06": -3.52}], "agreement": {"margin": 0.05, "all methods": {"on_each_member's_sign": {"agree": 3, "disagree": 0}, "on_each_pair's_order": {"agree": 3, "disagree": 0}}, "r²SCAN against r²SCAN+rVV10": {"on_each_member's_sign": {"agree": 3, "disagree": 0}, "on_each_pair's_order": {"agree": 3, "disagree": 0}, "mean_difference": 0.377, "mean_absolute_difference_as_percent_of_the_mean_size": 9.3, "mean_absolute_difference_in_changes_between_members_as_percent_of_their_mean_size": 19.6}, "PBEsol against r²SCAN+rVV10": {"on_each_member's_sign": {"agree": 3, "disagree": 0}, "on_each_pair's_order": {"agree": 3, "disagree": 0}, "mean_difference": 0.0167, "mean_absolute_difference_as_percent_of_the_mean_size": 0.9, "mean_absolute_difference_in_changes_between_members_as_percent_of_their_mean_size": 19.6}, "LDA against r²SCAN+rVV10": {"on_each_member's_sign": {"agree": 3, "disagree": 0}, "on_each_pair's_order": {"agree": 3, "disagree": 0}, "mean_difference": -0.317, "mean_absolute_difference_as_percent_of_the_mean_size": 7.8, "mean_absolute_difference_in_changes_between_members_as_percent_of_their_mean_size": 17.4}, "HSE06 against r²SCAN+rVV10": {"on_each_member's_sign": {"agree": 3, "disagree": 0}, "on_each_pair's_order": {"agree": 3, "disagree": 0}, "mean_difference": 0.517, "mean_absolute_difference_as_percent_of_the_mean_size": 12.7, "mean_absolute_difference_in_changes_between_members_as_percent_of_their_mean_size": 26.1}}}, {"quantity": "the tetragonal phase's mean static permittivity", "methods_and_checks": ["DFT, for one domain at 0 K, from structures that the learned potential PET-MAD proposed. Each functional has its own relaxations. Against measurements, the static permittivity of stress-free cells in r²SCAN+rVV10 had errors of −31 to +145% (8 values) in HfO2 and its alloys and −11 to +27% (6 values) in ZrO2 and its alloys."], "members": [{"member": "n = 0 (Hf16Zr16O64)", "r²SCAN+rVV10": 60.2, "r²SCAN": 77.3, "PBEsol": 63.4, "LDA": 46.2, "HSE06": 62.9}, {"member": "n = 1 (Zr16Hf15AlO63H)", "note": "In HSE06 the tetragonal cell has distorted with the cell's own period, and only 48% of the Hf and Zr that could have eight bonds keep them. That can halve its permittivity. The other methods are in a less distorted form. In r²SCAN+rVV10 the tetragonal cell would deform if it were wholly free, so its permittivity is only that of a held cell. The other methods weren't tested for that.", "PBEsol": 54.5, "LDA": 40.8, "HSE06": 30.0}, {"member": "n = 2 (Hf15Zr15Al2O62H2)", "note": "In every method the tetragonal cell has distorted with the cell's own period, and only 40 to 77% of the Hf and Zr that could have eight bonds keep them. That can halve its permittivity. In r²SCAN+rVV10 the tetragonal cell would deform if it were wholly free, so its permittivity is only that of a held cell. The other methods weren't tested for that. The tetragonal phase's ions don't respond linearly to fields of ±1 MV/cm in r²SCAN+rVV10, so its linear values may hold only for much smaller ones.", "PBEsol": 27.8, "LDA": 39.7, "HSE06": 25.9}]}, {"quantity": "the monoclinic phase's mean static permittivity", "methods_and_checks": ["DFT, for one domain at 0 K, from structures that the learned potential PET-MAD proposed. Each functional has its own relaxations. Against measurements, the static permittivity of stress-free cells in r²SCAN+rVV10 had errors of −31 to +145% (8 values) in HfO2 and its alloys and −11 to +27% (6 values) in ZrO2 and its alloys."], "members": [{"member": "n = 0 (Hf16Zr16O64)", "r²SCAN+rVV10": 18.5, "r²SCAN": 18.8, "PBEsol": 19.4, "LDA": 18.5, "HSE06": 18.1}, {"member": "n = 1 (Zr16Hf15AlO63H)", "r²SCAN+rVV10": 18.1, "r²SCAN": 18.4, "PBEsol": 19.0, "LDA": 18.1, "HSE06": 17.7}, {"member": "n = 2 (Hf15Zr15Al2O62H2)", "r²SCAN+rVV10": 17.9, "r²SCAN": 18.3, "PBEsol": 18.9, "LDA": 18.0, "HSE06": 17.7}], "agreement": {"margin": 0.2, "all methods": {"on_each_member's_sign": {"agree": 3, "disagree": 0}, "on_each_pair's_order": {"agree": 2, "disagree": 0, "too_close_to_tell": 1}}, "r²SCAN against r²SCAN+rVV10": {"on_each_member's_sign": {"agree": 3, "disagree": 0}, "on_each_pair's_order": {"agree": 2, "disagree": 0, "too_close_to_tell": 1}, "mean_difference": 0.333, "mean_absolute_difference_as_percent_of_the_mean_size": 1.8, "mean_absolute_difference_in_changes_between_members_as_percent_of_their_mean_size": 16.7}, "PBEsol against r²SCAN+rVV10": {"on_each_member's_sign": {"agree": 3, "disagree": 0}, "on_each_pair's_order": {"agree": 2, "disagree": 0, "too_close_to_tell": 1}, "mean_difference": 0.933, "mean_absolute_difference_as_percent_of_the_mean_size": 5.1, "mean_absolute_difference_in_changes_between_members_as_percent_of_their_mean_size": 16.7}, "LDA against r²SCAN+rVV10": {"on_each_member's_sign": {"agree": 3, "disagree": 0}, "on_each_pair's_order": {"agree": 2, "disagree": 0, "too_close_to_tell": 1}, "mean_difference": 0.0333, "mean_absolute_difference_as_percent_of_the_mean_size": 0.2, "mean_absolute_difference_in_changes_between_members_as_percent_of_their_mean_size": 16.7}, "HSE06 against r²SCAN+rVV10": {"on_each_member's_sign": {"agree": 3, "disagree": 0}, "on_each_pair's_order": {"agree": 2, "disagree": 0, "too_close_to_tell": 1}, "mean_difference": -0.333, "mean_absolute_difference_as_percent_of_the_mean_size": 1.8, "mean_absolute_difference_in_changes_between_members_as_percent_of_their_mean_size": 33.3}}}]}